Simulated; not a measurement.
{"formula": "Sr2GaSbSe5", "space_group": "Cmc2_1", "property": "Mössbauer parameters", "of": {"nucleus": "121Sb"}, "method": {"name": "r²SCAN+rVV10", "program": "dft", "known_error": "In our tests its isomer shifts missed 16 measured ones by 0.5 mm/s on average, and its quadrupole couplings missed 83 measured ones of various elements, three of them Sb's, by 10% in the median."}, "notes": ["The parameters are for atoms at rest. Velocities are for the γ ray of 37.13 keV. The coupling is eQVzz, for the ground level's tabulated quadrupole moment Q of −543 mb (Stone, IAEA, INDC(NDS)-0833, 2021).", "The isomer shift is against InSb, from the density at the nucleus by a straight line that is fitted to the measured shifts of 16 sites. In our tests that line put InSb itself at +0.47 mm/s, and not at zero. How well it ranks similar crystals hasn't been tested.", "Spin–orbit coupling is left out, which can move the gradients at and beside Sb. In our tests it moved some heavy elements' by next to nothing, and Bi's in Bi₂Se₃ by over half.", "The remaining notes are on the crystal's structure and ground state.", "Without spin–orbit coupling, a narrow gap in r²SCAN+rVV10 of a compound of Sb, Te, Hg or Tl can be too wide as well as too narrow."], "structure": {"cell": {"a": 4.092, "b": 18.335, "c": 12.836}, "sites": [["Sr", "4a", 0, 0.1137, 0], ["Sr", "4a", 0, 0.1254, 0.3597], ["Ga", "4a", 0, 0.4445, 0.2582], ["Sb", "4a", 0, 0.2075, 0.655], ["Se", "4a", 0, 0.0323, 0.6548], ["Se", "4a", 0, 0.2863, 0.0054], ["Se", "4a", 0, 0.3176, 0.3183], ["Se", "4a", 0, 0.3506, 0.6782], ["Se", "4a", 0, 0.4943, 0.9204]], "relaxed_in": "r²SCAN+rVV10", "starting_structure": "a calculated one from the Alexandria database"}, "values": {"sites": {"Sb": {"isomer_shift_mm_per_s": -7.61, "quadrupole_coupling_mm_per_s": 4.4, "Vzz_1e21_V_per_m2": -10.0, "asymmetry": 0.07, "Vzz_axis": "along b (towards a neighbouring Se)"}}}, "ground_state": {"method": "r²SCAN+rVV10", "program": "dft", "energy_above_hull_meV_per_atom": 9, "magnetic_order": "none"}, "notes_on_the_results": {"notes": ["By Löwdin's projections, Sb's valence shell holds 1.91 s and 2.37 p electrons, of which the p orbital along the axis of Vzz holds 0.82 electrons, and the two across it 0.78 each on average. These counts move charge from anions to cations, so they compare only between sites with like neighbours, and to about 0.03 electron. In our tests an imbalance of under 0.2 electron followed the gradient poorly. In a few test crystals an s electron was worth about −19 mm/s of shift, and a p electron +1."]}, "run_times": {"this_property": ["r²SCAN+rVV10 single point with electric field gradients (18 atoms, 80 k-points): 25 s on 16 vCPUs (AMD EPYC).", "r²SCAN+rVV10 single point (18 atoms, 80 k-points): 36 s on 16 vCPUs (AMD EPYC).", "Together these used 16 vCPU-minutes."]}}